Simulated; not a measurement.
{"formula": "Sr5Al2Sn7", "space_group": "C2/m", "property": "relaxed structure and formation energy", "method": {"name": "r²SCAN", "program": "dft", "known_error": "On alloys and other crystals with few anions or none in our tests, it missed measured formation enthalpies by 0.05 eV per atom and volumes by 1.5% on average. Its competing phases and elements may have used any of our builds. Put on one zero, their energies agreed within 0.13 meV per atom in nine of ten, but about one magnetic run in fifty ended in another state."}, "notes": ["The values with spin–orbit coupling rest on a further run, with no atom moved. All the others leave it out.", "The hull is built from a list of measured and predicted phases of these elements, in the same method. Most of those were relaxed by a learned potential and then loosely by DFT, which in a few left the potential's cell as it was.", "The states at the Fermi level are averaged over about 0.1 eV.", "A label such as Sr1 counts that element's sites, in the structure's order.", "The formation energy is relative to fcc Sr (ferromagnetic in r²SCAN, unlike the real metal; the moments lower that metal by about 8 meV per Sr atom), fcc Al and grey Sn.", "Our list of phases has no other structure of this formula, so none was compared.", "r²SCAN puts grey tin, the reference for Sn, about 0.1 eV per atom too far below white tin, the metal (against the real difference in Mehl et al., arXiv:2010.07168). So a metal's formation energy can be about 0.1 eV too high for each Sn atom, as our fit to measured intermetallics also finds, with a wide scatter. That changes its energy above the hull only where elemental Sn is a competing phase."], "caution": "Some of these results are doubtful; see the notes after them.", "values": {"formation_energy_eV_per_atom": -0.563, "energy_above_hull_meV_per_atom": 37, "cohesive_energy_eV_per_atom": 3.35, "band_gap_eV": 0.0, "states_at_fermi_level_per_eV_per_atom": 0.32, "unenhanced_sommerfeld_coefficient_mJ_per_K2_per_mol_of_atoms": 0.74, "density_g_per_cm3": 5.01, "volume_Å3_per_atom": 31.3, "magnetic_order": "none", "formation_energy_with_spin_orbit_eV_per_atom": -0.564, "band_gap_with_spin_orbit_eV": 0.0, "states_at_fermi_level_with_spin_orbit_per_eV_per_atom": 0.32, "dimensions_of_bonding": 3, "is_polar": false, "nearest_neighbours_Å": {"Al–Sn": 2.61, "Sn–Sn": 2.88, "Sr–Sn": 3.3}, "neighbours": {"Sr1": "10 Sn at 3.43 to 3.69 Å and 1 Sr at 4.05 Å", "Sr2": "6 Sn (2 at 3.55, 2 at 3.58 and 2 at 3.75 Å) and 4 Al (2 at 3.62 and 2 at 3.73 Å) [2 more Sn at 4.21 Å]", "Sr3": "8 Sn at 3.30 to 3.86 Å, 1 Al at 3.48 Å and 2 Sr at 4.18 Å", "Sr4": "8 Sn at 3.50 to 3.89 Å, 3 Al (1 at 3.54, 1 at 3.75 and 1 at 3.88 Å) and 1 Sr at 4.18 Å", "Al1": "3 Sn (1 at 2.61, 1 at 2.63 and 1 at 2.64 Å) and 6 Sr (2 at 3.62, 2 at 3.73 and 2 at 3.88 Å)", "Al2": "4 Sn (1 at 2.63, 2 at 2.72 and 1 at 2.82 Å) and 5 Sr (1 at 3.48, 2 at 3.54 and 2 at 3.75 Å)", "Sn1": "1 Al at 2.63 Å, 1 Sn at 2.95 Å (Al–Sn–Sn 92°) and 5 Sr (3 at 3.50 and 2 at 3.53 Å) [2 more Sr at 4.21 Å]", "Sn2": "1 Al at 2.82 Å, 3 Sn (2 at 3.07 and 1 at 3.38 Å) and 5 Sr (2 at 3.49, 1 at 3.50 and 2 at 3.56 Å)", "Sn3 and Sn6": "1 Al at 2.64 to 2.72 Å, 2 Sn at 2.88 to 3.07 Å and 6 Sr at 3.30 to 3.87 Å [more Sn from 3.80 Å]", "Sn4": "4 Sn (2 at 2.97, 1 at 3.38 and 1 at 3.42 Å, the nearest two 90° apart) and 6 Sr at 3.38 to 3.67 Å", "Sn5": "2 Al at 2.61 and 2.63 Å, 1 Sn at 2.88 Å and 6 Sr (2 at 3.54, 2 at 3.55 and 2 at 3.89 Å)"}, "lowest_mixture_of_other_formulas": [{"formula": "SrSn2", "space_group": "P6_3mc", "share_of_atoms": 0.429, "formation_energy_eV_per_atom": -0.604, "structure_is_by_analogy": true}, {"formula": "SrSn", "space_group": "Cmcm", "share_of_atoms": 0.429, "formation_energy_eV_per_atom": -0.795, "structure_is_from": "the Materials Project"}, {"formula": "Al", "share_of_atoms": 0.143}], "energy_above_that_mixture_meV_per_atom": 37}, "structure": {"cell": {"a": 8.957, "b": 10.317, "c": 19.538, "beta": 103.91}, "sites": [["Sr", "4g", 0, 0.1963, 0], ["Sr", "4h", 0, 0.2589, 0.5], ["Sr", "4i", 0.2752, 0, 0.8531], ["Sr", "8j", 0.1489, 0.2228, 0.2906], ["Al", "4i", 0.2649, 0, 0.571], ["Al", "4i", 0.4225, 0, 0.2301], ["Sn", "4i", 0.1138, 0, 0.6712], ["Sn", "4i", 0.1161, 0, 0.1488], ["Sn", "4i", 0.1868, 0, 0.4318], ["Sn", "4i", 0.3366, 0, 0.0309], ["Sn", "4i", 0.4429, 0, 0.3668], ["Sn", "8j", 0.14, 0.2957, 0.8601]], "relaxed_in": "r²SCAN", "before_relaxation": {"source": "a guess, made by putting other elements into a known structure and scaling its cell", "space_group": "C2/m", "cell": {"a": 8.843, "b": 10.568, "c": 18.865, "beta": 103.51}, "sites": [["Sr", "4g", 0, 0.2095, 0], ["Sr", "4h", 0, 0.2513, 0.5], ["Sr", "4i", 0.2605, 0, 0.8561], ["Sr", "8j", 0.1529, 0.2226, 0.2894], ["Al", "4i", 0.2756, 0, 0.5716], ["Al", "4i", 0.423, 0, 0.2331], ["Sn", "4i", 0.0849, 0, 0.6519], ["Sn", "4i", 0.1413, 0, 0.1442], ["Sn", "4i", 0.2051, 0, 0.4337], ["Sn", "4i", 0.3193, 0, 0.0476], ["Sn", "4i", 0.4405, 0, 0.3677], ["Sn", "8j", 0.1481, 0.3149, 0.8576]]}}, "notes_on_the_results": {"notes": ["DFT reaches this structure both by itself and after a learned potential has taken the relaxation's first steps. No distortion of lower symmetry was looked for, except any that an order of spins or orbitals brings, so the crystal may be unstable against one.", "The crystal's relaxation moved far from the starting structure.", "No moments survive from a start with parallel spins."]}, "run_times": {"relaxation_and_ground_state": ["The learned potential PET-MAD, first guess at the structure, which DFT may not use (28 atoms): 15 s on 4 vCPUs (AMD EPYC).", "r²SCAN single point, 5 runs (28 atoms): from 23 s (48 k-points, light settings) to 56 s (120 k-points) on 16 vCPUs (Intel Xeon), summing to 3.0 min.", "r²SCAN relaxation, 2 runs (28 atoms): 42 s (24 k-points, 8 steps) and 45 s (48 k-points, 7 steps) on 16 vCPUs (Intel Xeon).", "r²SCAN single point with band energies (28 atoms, 60 k-points, bands at 106 k-points): 2.0 min on 16 vCPUs (Intel Xeon).", "r²SCAN single point with density of states (28 atoms, 30 k-points, 240-point k-mesh for the density of states): 93 s on 16 vCPUs (Intel Xeon).", "r²SCAN+SOC single point with density of states (28 atoms, 30 k-points, 240-point k-mesh for the density of states): 2.2 min on 16 vCPUs (Intel Xeon).", "Together these used 2.7 vCPU-hours."]}}